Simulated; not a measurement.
{"formula": "KMn(SO4)2", "space_group": "C2/m", "property": "effective masses", "method": {"name": "r²SCAN+U without spin–orbit coupling or phonons, as the bare bands' conductivity masses, averaged over each edge's carriers at 300 K", "program": "The DFT code and BoltzTraP2 26.3.1"}, "notes": ["A carrier's mass is the harmonic mean over directions.", "The distance to the next band is the least at one k-point, among the states within 0.1 eV of the edge.", "The masses are averaged over magnetic domains.", "The moments are held in their order, which a real crystal may have lost at 300 K. Another order, even of nearly the same energy, can halve or double a heavy mass.", "Values are capped at 50 mₑ. A heavier mass is only rough, and the interpolation's noise can make it far too light.", "These masses can depend strongly on the U, and with the same U two codes differed by a quarter in one of our tests. Real carriers in such a crystal may hop as small polarons, which are left out.", "The remaining notes are on the crystal's structure and ground state.", "In our tests on oxides, the gap in r²SCAN with a U missed measured ones by 0.5 eV on average, and was about as often too wide as too narrow.", "r²SCAN+U can choose the wrong magnetic order, or give one to a crystal that really has none."], "caution": "Some of these results are doubtful; see the notes after them.", "values": {"electron_mass_mₑ": "over 50", "electron_masses_by_direction_mₑ": {"along b": "over 50", "at 17° from [10−1]": "over 50", "at 13° from [101]": "over 50"}, "electron_density_of_states_mass_mₑ": 21, "effective_density_of_conduction_states_at_300_K_per_cm3": 2.5e+21, "distance_to_the_next_conduction_band_of_its_spin_eV": 2.31, "hole_mass_mₑ": 6.8, "hole_masses_by_direction_mₑ": {"along a": 3.2, "along b": 8.2, "normal to the ab plane": "over 50"}, "hole_density_of_states_mass_mₑ": 8.0, "effective_density_of_valence_states_at_300_K_per_cm3": 5.6e+20, "distance_to_the_next_valence_band_of_its_spin_eV": 0.41}, "structure": {"cell": {"a": 8.441, "b": 5.09, "c": 7.818, "beta": 92.22}, "sites": [["K", "2a", 0, 0, 0], ["Mn", "2c", 0, 0, 0.5], ["S", "4i", 0.3716, 0, 0.6982], ["O", "4i", 0.2492, 0, 0.5628], ["O", "4i", 0.3168, 0, 0.8714], ["O", "8j", 0.023, 0.2623, 0.3209]], "relaxed_in": "r²SCAN+U (U = 1.7 eV on Mn)", "starting_structure": "a calculated one, made by putting other elements into a structure from the Materials Project or the Crystallography Open Database and relaxing it with the learned potential PET-OMat"}, "ground_state": {"method": "r²SCAN+U", "program": "dft", "energy_above_hull_meV_per_atom": 0, "magnetic_order": "antiferromagnetic"}, "notes_on_the_results": {"notes": ["Electrons: 53 mₑ along b, 71 at 17° from [10−1] and 420 at 13° from [101], with a harmonic mean of 85. Their density-of-states mass, with all bands and valleys, is 21.4 mₑ. At the edge's own wavevector, the next band of its spin lies 2.34 eV higher. Among the states within 0.1 eV of the edge, that vertical distance falls to about 2.31 eV.", "Holes: 3.23 mₑ along a, 8.22 along b and 120 normal to the ab plane, with a harmonic mean of 6.83. Their density-of-states mass, with all bands and valleys, is 7.95 mₑ. At the edge's own wavevector, the next band of its spin lies 0.69 eV lower. Among the states within 0.1 eV of the edge, that vertical distance falls to about 0.41 eV.", "The gap of these bands, 1.49 eV, is well under HSE06's, 3.00, but HSE06 can overstate the gaps of such compounds, so either may be the nearer.", "The magnetic cell is twice as large as the crystal's primitive cell. That folds the bands, so the next band can be the same one, brought from another wavevector."], "on_the_method": {"known_error": "We have no test on magnets or on bands as narrow as its electrons' and holes', whose masses depend strongly on the functional and the U, and whose real carriers often hop as small polarons."}}, "run_times": {"this_property": ["r²SCAN+U single point with band energies, 4 runs (24 atoms, 128 k-points, spin-polarised): from 44 s (bands at 85 k-points) to 1.9 min (bands at 320 k-points) on 16 vCPUs (Intel Xeon), summing to 5.4 min.", "BoltzTraP2, band interpolation and Boltzmann transport (24 atoms, 6 bands, 345 irreducible k-points): 3 s on 4 vCPUs (AMD EPYC).", "Together these used 87 vCPU-minutes."]}}